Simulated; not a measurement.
{"series": "added H, on bare Au(100)", "what_changes": "the coverage", "about": "These values are gathered from the members' own records, and the series may have further members that aren't given here. A pair of members is compared in the methods that have both. The methods disagree on it if two put it in opposite orders, each by more than any stated margin, and it's otherwise too close to tell if one is within that margin. Signs are counted likewise. A percentage is null where the mean size is within the margin. Agreement between methods doesn't show that they're right.", "quantities": [{"quantity": "the mean energy of 1/2 H₂(g) → H(surface), in eV", "methods_and_checks": ["r²SCAN+rVV10, on the lowest structures that a search on learned potentials and DFT's relaxations found. A mean or a change counts from the starting surface. RPBE and rev-vdW-DF2 are single points on the r²SCAN+rVV10 structures and lattice, and of those only rev-vdW-DF2 has dispersion. The cell keeps the untreated lattice, so a modified layer can be strained. Energies have no zero-point, thermal or spin–orbit terms, and none is a barrier. Against measurements, r²SCAN+rVV10 overbound atoms on metals by a mean 12% of their bonds (28% for halogens), where RPBE erred by 5%, and its shifts of levels were off by 38%. Both missed our marks."], "members": [{"member": "0.7 per nm², or 1/16 for each (1×1) cell of the unreconstructed face", "note": "The added atoms lie on the surface, and break none of its back bonds.", "r²SCAN+rVV10": 0.02, "RPBE": 0.27, "rev-vdW-DF2": 0.11}, {"member": "3.0 per nm², or 1/4 for each (1×1) cell of the unreconstructed face", "note": "The added atoms lie on the surface, and break none of its back bonds.", "r²SCAN+rVV10": -0.02, "RPBE": 0.23, "rev-vdW-DF2": 0.07}, {"member": "5.9 per nm², or 1/2 for each (1×1) cell of the unreconstructed face", "note": "The added atoms lie on the surface, and break none of its back bonds.", "r²SCAN+rVV10": -0.01, "RPBE": 0.22, "rev-vdW-DF2": 0.07}, {"member": "8.9 per nm², or 3/4 for each (1×1) cell of the unreconstructed face", "note": "The added atoms lie on the surface, and break none of its back bonds.", "r²SCAN+rVV10": 0.03, "RPBE": 0.27, "rev-vdW-DF2": 0.11}, {"member": "11.9 per nm², or 1 for each (1×1) cell of the unreconstructed face", "note": "The added atoms lie on the surface, and break none of its back bonds.", "r²SCAN+rVV10": 0.05, "RPBE": 0.31, "rev-vdW-DF2": 0.14}, {"member": "17.8 per nm², or 3/2 for each (1×1) cell of the unreconstructed face", "note": "Back bonds broken in the cell: 26. Added atoms that lie beneath a neighbour: 0. Atoms other than H, N, O, S and halogens that lie over 1.2 Å from the starting places that they best match: 4 Au (up to 1.4 Å).", "r²SCAN+rVV10": 0.17, "RPBE": 0.35, "rev-vdW-DF2": 0.24}, {"member": "23.8 per nm², or 2 for each (1×1) cell of the unreconstructed face", "note": "Back bonds broken in the cell: 32. Added atoms that lie beneath a neighbour: 4. Atoms other than H, N, O, S and halogens that lie over 1.2 Å from the starting places that they best match: 6 Au (up to 2.9 Å; 3 lifted by over 1.5 Å, and at most 2.6). New bonds among the surface's own atoms: 2 Au–Au.", "r²SCAN+rVV10": 0.25, "RPBE": 0.4, "rev-vdW-DF2": 0.3}], "agreement": {"margin": 0.03, "all methods": {"on_each_member's_sign": {"agree": 3, "disagree": 0, "too_close_to_tell": 4}, "on_each_pair's_order": {"agree": 16, "disagree": 0, "too_close_to_tell": 5}}, "RPBE against r²SCAN+rVV10": {"on_each_member's_sign": {"agree": 3, "disagree": 0, "too_close_to_tell": 4}, "on_each_pair's_order": {"agree": 16, "disagree": 0, "too_close_to_tell": 5}, "mean_difference": 0.223, "mean_absolute_difference_as_percent_of_the_mean_size": 283.6, "mean_absolute_difference_in_changes_between_members_as_percent_of_their_mean_size": 40.8}, "rev-vdW-DF2 against r²SCAN+rVV10": {"on_each_member's_sign": {"agree": 3, "disagree": 0, "too_close_to_tell": 4}, "on_each_pair's_order": {"agree": 16, "disagree": 0, "too_close_to_tell": 5}, "mean_difference": 0.0786, "mean_absolute_difference_as_percent_of_the_mean_size": 100.0, "mean_absolute_difference_in_changes_between_members_as_percent_of_their_mean_size": 14.2}}}, {"quantity": "the change of the work function, in eV", "methods_and_checks": [{"for": ["0.7 per nm², or 1/16 for each (1×1) cell of the unreconstructed face", "3.0 per nm², or 1/4 for each (1×1) cell of the unreconstructed face", "5.9 per nm², or 1/2 for each (1×1) cell of the unreconstructed face", "8.9 per nm², or 3/4 for each (1×1) cell of the unreconstructed face", "11.9 per nm², or 1 for each (1×1) cell of the unreconstructed face"], "about": "r²SCAN+rVV10, on the lowest structures that a search on learned potentials and DFT's relaxations found. A mean or a change counts from the starting surface. RPBE and rev-vdW-DF2 are single points on the r²SCAN+rVV10 structures and lattice, and of those only rev-vdW-DF2 has dispersion. The cell keeps the untreated lattice, so a modified layer can be strained. Energies have no zero-point, thermal or spin–orbit terms, and none is a barrier. Against measurements, r²SCAN+rVV10 overbound atoms on metals by a mean 12% of their bonds (28% for halogens), where RPBE erred by 5%, and its shifts of levels were off by 38%. Both missed our marks."}, {"for": ["17.8 per nm², or 3/2 for each (1×1) cell of the unreconstructed face", "23.8 per nm², or 2 for each (1×1) cell of the unreconstructed face"], "about": "r²SCAN+rVV10, on the lowest structures that a search on learned potentials and DFT's relaxations found. A mean or a change counts from the starting surface. RPBE and rev-vdW-DF2 are single points on the r²SCAN+rVV10 structures and lattice, and of those only rev-vdW-DF2 has dispersion. The cell keeps the untreated lattice, so a modified layer can be strained. Energies have no zero-point, thermal or spin–orbit terms, and none is a barrier. Against measurements, r²SCAN+rVV10 overbound atoms on metals by a mean 12% of their bonds (28% for halogens), where RPBE erred by 5%, and its shifts of levels were off by 38%. Both missed our marks. A rebuilt layer's shift of levels depends on the structure that its search ended in, which all the methods share. In 76 such layers a second search moved it by a mean 22% (0.24 eV) in r²SCAN+rVV10, and by up to 2 eV, with a change of sign. It moved 78 plain overlayers' shifts by a mean 4%, and seven of those by 0.05 to 0.5 eV."}], "members": [{"member": "0.7 per nm², or 1/16 for each (1×1) cell of the unreconstructed face", "r²SCAN+rVV10": 0.0, "RPBE": 0.01, "rev-vdW-DF2": 0.0}, {"member": "3.0 per nm², or 1/4 for each (1×1) cell of the unreconstructed face", "r²SCAN+rVV10": 0.02, "RPBE": 0.03, "rev-vdW-DF2": 0.01}, {"member": "5.9 per nm², or 1/2 for each (1×1) cell of the unreconstructed face", "r²SCAN+rVV10": 0.06, "RPBE": 0.06, "rev-vdW-DF2": 0.01}, {"member": "8.9 per nm², or 3/4 for each (1×1) cell of the unreconstructed face", "r²SCAN+rVV10": 0.06, "RPBE": 0.06, "rev-vdW-DF2": -0.02}, {"member": "11.9 per nm², or 1 for each (1×1) cell of the unreconstructed face", "r²SCAN+rVV10": 0.18, "RPBE": 0.17, "rev-vdW-DF2": 0.04}, {"member": "17.8 per nm², or 3/2 for each (1×1) cell of the unreconstructed face", "r²SCAN+rVV10": -0.19, "RPBE": -0.15, "rev-vdW-DF2": -0.27}, {"member": "23.8 per nm², or 2 for each (1×1) cell of the unreconstructed face", "r²SCAN+rVV10": -0.11, "RPBE": -0.07, "rev-vdW-DF2": -0.22}], "agreement": {"margin": 0.03, "all methods": {"on_each_member's_sign": {"agree": 3, "disagree": 0, "too_close_to_tell": 4}, "on_each_pair's_order": {"agree": 13, "disagree": 0, "too_close_to_tell": 8}}, "RPBE against r²SCAN+rVV10": {"on_each_member's_sign": {"agree": 5, "disagree": 0, "too_close_to_tell": 2}, "on_each_pair's_order": {"agree": 17, "disagree": 0, "too_close_to_tell": 4}, "mean_difference": 0.0129, "mean_absolute_difference_as_percent_of_the_mean_size": 17.7, "mean_absolute_difference_in_changes_between_members_as_percent_of_their_mean_size": 15.9}, "rev-vdW-DF2 against r²SCAN+rVV10": {"on_each_member's_sign": {"agree": 3, "disagree": 0, "too_close_to_tell": 4}, "on_each_pair's_order": {"agree": 13, "disagree": 0, "too_close_to_tell": 8}, "mean_difference": -0.0671, "mean_absolute_difference_as_percent_of_the_mean_size": 75.8, "mean_absolute_difference_in_changes_between_members_as_percent_of_their_mean_size": 43.0}}}, {"quantity": "the energy to take off Au(g), in eV", "methods_and_checks": ["r²SCAN+rVV10. Each value is one local removal from the lowest structure that a search found, with ligands from within 5 Å. What stays behind was only relaxed, so a value is an upper bound, and can jump by several eV between members with the atom that was within reach and how well its hole heals. All the methods share those structures, so their agreement doesn't make such a jump a trend in etching. None has been checked against a measurement. RPBE and rev-vdW-DF2 are single points on the r²SCAN+rVV10 structures and lattice, and of those only rev-vdW-DF2 has dispersion. The cell keeps the untreated lattice, so a modified layer can be strained. Energies have no zero-point, thermal or spin–orbit terms, and none is a barrier."], "members": [{"member": "0.7 per nm², or 1/16 for each (1×1) cell of the unreconstructed face", "note": "Bonds cut: 8 Au–Au and 1 Au–H.", "r²SCAN+rVV10": 4.43, "RPBE": 2.9, "rev-vdW-DF2": 3.95}, {"member": "3.0 per nm², or 1/4 for each (1×1) cell of the unreconstructed face", "note": "Bonds cut: 8 Au–Au and 1 Au–H.", "r²SCAN+rVV10": 4.49, "RPBE": 2.93, "rev-vdW-DF2": 4.0}, {"member": "5.9 per nm², or 1/2 for each (1×1) cell of the unreconstructed face", "note": "Bonds cut: 8 Au–Au and 1 Au–H.", "r²SCAN+rVV10": 4.44, "RPBE": 2.89, "rev-vdW-DF2": 3.96}, {"member": "8.9 per nm², or 3/4 for each (1×1) cell of the unreconstructed face", "note": "Bonds cut: 8 Au–Au and 1 Au–H.", "r²SCAN+rVV10": 4.33, "RPBE": 2.68, "rev-vdW-DF2": 3.82}, {"member": "11.9 per nm², or 1 for each (1×1) cell of the unreconstructed face", "note": "Bonds cut: 8 Au–Au and 2 Au–H.", "r²SCAN+rVV10": 4.61, "RPBE": 2.82, "rev-vdW-DF2": 4.0}, {"member": "17.8 per nm², or 3/2 for each (1×1) cell of the unreconstructed face", "note": "Bonds cut: 8 Au–Au and 1 Au–H.", "r²SCAN+rVV10": 4.03, "RPBE": 2.42, "rev-vdW-DF2": 3.55}], "agreement": {"margin": 0.03, "all methods": {"on_each_member's_sign": {"agree": 6, "disagree": 0}, "on_each_pair's_order": {"agree": 10, "disagree": 3, "too_close_to_tell": 2}}, "RPBE against r²SCAN+rVV10": {"on_each_member's_sign": {"agree": 6, "disagree": 0}, "on_each_pair's_order": {"agree": 10, "disagree": 3, "too_close_to_tell": 2}, "mean_difference": -1.62, "mean_absolute_difference_as_percent_of_the_mean_size": 36.8, "mean_absolute_difference_in_changes_between_members_as_percent_of_their_mean_size": 48.7}, "rev-vdW-DF2 against r²SCAN+rVV10": {"on_each_member's_sign": {"agree": 6, "disagree": 0}, "on_each_pair's_order": {"agree": 13, "disagree": 0, "too_close_to_tell": 2}, "mean_difference": -0.508, "mean_absolute_difference_as_percent_of_the_mean_size": 11.6, "mean_absolute_difference_in_changes_between_members_as_percent_of_their_mean_size": 22.1}}}, {"quantity": "the energy to take off AuH(g), in eV", "methods_and_checks": ["r²SCAN+rVV10. Each value is one local removal from the lowest structure that a search found, with ligands from within 5 Å. What stays behind was only relaxed, so a value is an upper bound, and can jump by several eV between members with the atom that was within reach and how well its hole heals. All the methods share those structures, so their agreement doesn't make such a jump a trend in etching. None has been checked against a measurement. RPBE and rev-vdW-DF2 are single points on the r²SCAN+rVV10 structures and lattice, and of those only rev-vdW-DF2 has dispersion. The cell keeps the untreated lattice, so a modified layer can be strained. Energies have no zero-point, thermal or spin–orbit terms, and none is a barrier."], "members": [{"member": "0.7 per nm², or 1/16 for each (1×1) cell of the unreconstructed face", "note": "Bonds cut: 8 Au–Au and 2 Au–H. It had none of its 1 ligand, and took 1 from other atoms.", "r²SCAN+rVV10": 3.21, "RPBE": 1.76, "rev-vdW-DF2": 2.76}, {"member": "3.0 per nm², or 1/4 for each (1×1) cell of the unreconstructed face", "note": "Bonds cut: 8 Au–Au and 2 Au–H. It had none of its 1 ligand, and took 1 from other atoms.", "r²SCAN+rVV10": 3.24, "RPBE": 1.7, "rev-vdW-DF2": 2.75}, {"member": "5.9 per nm², or 1/2 for each (1×1) cell of the unreconstructed face", "note": "Bonds cut: 8 Au–Au and 1 Au–H. It had 1 of its 1 ligand already.", "r²SCAN+rVV10": 3.17, "RPBE": 1.61, "rev-vdW-DF2": 2.7}, {"member": "8.9 per nm², or 3/4 for each (1×1) cell of the unreconstructed face", "note": "Bonds cut: 8 Au–Au and 1 Au–H. It had 1 of its 1 ligand already.", "r²SCAN+rVV10": 2.95, "RPBE": 1.27, "rev-vdW-DF2": 2.45}, {"member": "11.9 per nm², or 1 for each (1×1) cell of the unreconstructed face", "note": "Bonds cut: 8 Au–Au and 2 Au–H. It had 1 of its 1 ligand already.", "r²SCAN+rVV10": 3.09, "RPBE": 1.26, "rev-vdW-DF2": 2.51}, {"member": "17.8 per nm², or 3/2 for each (1×1) cell of the unreconstructed face", "note": "Bonds cut: 8 Au–Au and 1 Au–H. It had 1 of its 1 ligand already.", "r²SCAN+rVV10": 2.85, "RPBE": 1.39, "rev-vdW-DF2": 2.35}, {"member": "23.8 per nm², or 2 for each (1×1) cell of the unreconstructed face", "note": "Bonds cut: 7 Au–Au and 3 Au–H. It had 1 of its 1 ligand already.", "r²SCAN+rVV10": 2.6, "RPBE": 1.03, "rev-vdW-DF2": 2.11}], "agreement": {"margin": 0.03, "all methods": {"on_each_member's_sign": {"agree": 7, "disagree": 0}, "on_each_pair's_order": {"agree": 17, "disagree": 2, "too_close_to_tell": 2}}, "RPBE against r²SCAN+rVV10": {"on_each_member's_sign": {"agree": 7, "disagree": 0}, "on_each_pair's_order": {"agree": 17, "disagree": 2, "too_close_to_tell": 2}, "mean_difference": -1.58, "mean_absolute_difference_as_percent_of_the_mean_size": 52.5, "mean_absolute_difference_in_changes_between_members_as_percent_of_their_mean_size": 56.3}, "rev-vdW-DF2 against r²SCAN+rVV10": {"on_each_member's_sign": {"agree": 7, "disagree": 0}, "on_each_pair's_order": {"agree": 20, "disagree": 0, "too_close_to_tell": 1}, "mean_difference": -0.497, "mean_absolute_difference_as_percent_of_the_mean_size": 16.5, "mean_absolute_difference_in_changes_between_members_as_percent_of_their_mean_size": 16.1}}}]}